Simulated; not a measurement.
{"formula": "Ti2Ni2GaSb", "space_group": "I-42d", "property": "effective masses", "method": {"name": "r²SCAN without spin–orbit coupling or phonons, as the bare bands' conductivity masses, averaged over each edge's carriers at 300 K", "program": "The DFT code and BoltzTraP2 26.3.1", "known_error": "We have no test on the edges of a gap that may lie between d levels, whose masses depend strongly on the functional."}, "notes": ["A carrier's mass is the harmonic mean over directions.", "The distance to the next band is the least at one k-point, among the states within 0.1 eV of the edge.", "Spin–orbit coupling splits a degenerate valence top, and can make the holes' density-of-states mass lighter.", "The remaining notes are on the crystal's structure and ground state.", "In an intermetallic compound, boride, carbide or silicide of a transition metal, the gap in r²SCAN can be too wide as well as too narrow."], "structure": {"cell": {"a": 5.783, "c": 11.537}, "sites": [["Ti", "8c", 0, 0, 0.2422], ["Ni", "8d", 0.2453, 0.25, 0.125], ["Ga", "4a", 0, 0, 0], ["Sb", "4b", 0, 0, 0.5]], "relaxed_in": "r²SCAN", "starting_structure": "a calculated one from the Open Quantum Materials Database"}, "values": {"electron_mass_mₑ": 0.97, "electron_masses_by_direction_mₑ": {"in the ab plane": 0.92, "along c": 1.1}, "electron_density_of_states_mass_mₑ": 1.6, "effective_density_of_conduction_states_at_300_K_per_cm3": 5.3e+19, "conduction_bottom_at": "Γ", "distance_to_the_next_conduction_band_eV": 0.0, "hole_mass_mₑ": 1.5, "hole_masses_by_direction_mₑ": {"in the ab plane": 1.5, "along c": 1.5}, "hole_density_of_states_mass_mₑ": 5.8, "effective_density_of_valence_states_at_300_K_per_cm3": 3.5e+20, "valence_top_at": "Γ", "distance_to_the_next_valence_band_eV": 0.0}, "ground_state": {"method": "r²SCAN", "program": "dft", "energy_above_hull_meV_per_atom": 0, "magnetic_order": "none"}, "notes_on_the_results": {"notes": ["Two bands meet at the valence top."]}, "run_times": {"this_property": ["r²SCAN single point with band energies, 2 runs (12 atoms, 147 k-points): 22 s (bands at 1 k-point) and 37 s (bands at 30 k-points) on 4 vCPUs (AMD EPYC).", "r²SCAN single point with band energies, 5 runs (12 atoms, 147 k-points): from 22 s (bands at 179 k-points) to 31 s (bands at 320 k-points) on 16 vCPUs (AMD EPYC), summing to 2.2 min.", "BoltzTraP2, band interpolation and Boltzmann transport (12 atoms, 9 bands, 679 irreducible k-points): 17 s on 4 vCPUs (AMD EPYC).", "Together these used 40 vCPU-minutes."]}}